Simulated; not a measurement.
{"formula": "CH7N7O4", "space_group": "Pc", "property": "spin–orbit splittings at the band edges", "method": {"name": "r²SCAN with spin–orbit coupling", "program": "dft", "known_error": "In our tests on 11 semiconductors with no atom heavier than tellurium, r²SCAN's split-off energies were typically 5% under the measured ones (in Carrier and Wei, arXiv:cond-mat/0403409), while its gaps are usually too narrow, and its spin splittings have had only one test against measurement (Sakano et al., arXiv:1205.3005)."}, "notes": ["The bands, and so the gap, were made self-consistent with spin–orbit coupling, with no atom moved.", "Coordinates of k are in the reciprocal axes of the conventional cell.", "The remaining notes are on the crystal's structure and ground state.", "In a crystal of molecules, the gap in r²SCAN+rVV10 was typically 35 to 45% narrower than by G₀W₀ in our tests."], "caution": "The crystal's structure or ground state is in some doubt; see the notes after the results.", "structure": {"cell": {"a": 3.35, "b": 7.258, "c": 13.778, "beta": 95.1}, "sites": [["C", "2a", 0.0064, 0.0295, -0.0034], ["H", "2a", 0.0626, 0.127, 0.6186], ["H", "2a", 0.0482, 0.3546, 0.8515], ["H", "2a", 0.2102, 0.0639, 0.372], ["H", "2a", 0.266, 0.2166, 0.4701], ["H", "2a", 0.6569, 0.2217, 0.8232], ["H", "2a", 0.7509, 0.2853, 0.9992], ["H", "2a", 0.819, 0.0825, 0.1316], ["O", "2a", 0.295, 0.3511, 0.6727], ["O", "2a", 0.3324, 0.4041, 0.3046], ["O", "2a", 0.5214, 0.4378, 0.5367], ["O", "2a", 0.5667, 0.1432, 0.2585], ["N", "2a", 0.1644, 0.0951, 0.4415], ["N", "2a", 0.4486, 0.4671, 0.6224], ["N", "2a", 0.4752, 0.3072, 0.2438], ["N", "2a", 0.5577, 0.3602, 0.1516], ["N", "2a", 0.9019, 0.1953, 0.9594], ["N", "2a", 0.9346, 0.2265, 0.8599], ["N", "2a", 0.9513, 0.0081, 0.5888]], "relaxed_in": "r²SCAN+rVV10", "starting_structure": "a measured one from the Crystallography Open Database"}, "values": {"r²SCAN_gap_without_the_coupling_eV": 2.52, "r²SCAN_gap_with_the_coupling_eV": 2.52, "valence_top_at": "zone-boundary point k = (0, 0.5, 0)", "conduction_bottom_at": "zone-boundary point k = (0.5, 0, 0)", "valence_spin_splitting_meV": 0, "valence_spin_splitting_coefficient_α_eV_Å": "under 0.05", "conduction_spin_splitting_meV": 0, "conduction_spin_splitting_coefficient_α_eV_Å": "under 0.05"}, "ground_state": {"method": "r²SCAN+rVV10", "program": "dft", "energy_above_hull_meV_per_atom": 481, "magnetic_order": "none"}, "notes_on_the_results": {"notes": ["Without the coupling, neither edge is a threefold level that lies clear of the other bands, so no split-off energy is given.", "Spins at the valence edge: the band's two branches lie within 1 meV of each other. Near the zone-boundary point k = (0, 0.5, 0) they have no splitting that is linear in k, or one with a coefficient under 0.05 eV Å.", "Spins at the conduction edge: the band's two branches lie within 1 meV of each other. Near the zone-boundary point k = (0.5, 0, 0) they have no splitting that is linear in k, or one with a coefficient under 0.05 eV Å.", "The remaining notes are on the crystal's structure and ground state.", "Its volume ends 8% smaller and its cell's a ends 7% shorter than in the measured structure from which it began. The calculation leaves out thermal and zero-point expansion."]}, "run_times": {"this_property": ["r²SCAN single point (38 atoms, 36 k-points): 27 s on 4 vCPUs (Intel Xeon).", "r²SCAN single point (38 atoms, 120 k-points): 19 s on 16 vCPUs (Intel Xeon).", "r²SCAN single point with band energies, 2 runs (38 atoms, 36 k-points): 17 s (bands at 15 k-points) and 18 s (bands at 57 k-points) on 16 vCPUs (Intel Xeon).", "r²SCAN+SOC single point with band energies (38 atoms, 36 k-points, with a search for the band edges over many further k-points): 3.0 min on 16 vCPUs (Intel Xeon).", "Together these used 64 vCPU-minutes."]}}